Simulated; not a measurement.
{"material": "Pt(111) on AlPO₄(10−12) (berlinite structure)", "family": "metal films on oxides and halides", "design": {"metal": "Pt(111)", "substrate": "AlPO4(10-12)"}, "interface": "Pt(111) on AlPO₄(10−12) (berlinite structure)", "metal_structure": "fcc", "model": "A clean film on a clean face, at 0 K. It is strained to a common cell with at least six of its atoms to a layer, and never to a smaller one or a multiple of that, even where the two lattices match, so it usually meets the face at many different sites. The work of adhesion is the work to part them, or twice the metal's surface energy if that is less. The contact angle follows from it by the Young–Dupré equation.", "method": "r²SCAN+rVV10 with PAW, in the DFT code. The learned potential PET-MAD searched for the face's reconstruction and the film's placing, and DFT relaxed the lowest that it found, with the ceramic's lower half held and the film's outer layers rigid. There is no dipole correction. The search had left different reconstructions on the slab's top and its underside, and the film was laid on each. The first is the top's, and the second is the underside's, copied to the top. The work is counted from the more stable interface, which is the second, to the lower of the two bare slabs and of the two free films. The structures, the distances and the work before the sides relax are that interface's. The ceramic's surface energy is that of a slab with the lower of those two reconstructions on both sides, by r²SCAN+rVV10, with its own PAW datasets and a smooth cutoff centred on 540 eV. Each material's crystal, the ceramic's surface energy and the metal's were calculated once beforehand, and aren't among this design's timed runs. The crystals are from the DFT code, and a surface energy whose method isn't given above is from the DFT code.", "check_against_measurements": {"summary": "The work of adhesion was compared with published wetting, mostly read at second hand (Harding 1970, Ogino 1973, Li 1992, Gladkikh 2015, and others). Nearly all is of liquid drops, whose works were divided by 0.78, the median ratio of the liquids' measured tensions to the calculated surface energies. On 46 pairs, changes were 0.73 J/m² off, against 0.84 for predicting none, but changes of substrate alone were no better than predicting none, and Fe, Co and Ni on silica came out about 1 J/m² too low. So the least change is supported only for a change of metal. A single contact angle, fitted to all pairs, does better, at 0.60. Pairs that reacted in the laboratory were left out, though some are allowed here, such as Ti on MgO. The angle was not scored, and the height and the barrier are unchecked. Three pairs that were found later, on Y₂O₃ and BaTiO₃, were missed by 0.4 to 0.6 J/m², and leave those figures nearly as they are. Only 16 of the listed crystals were compared, so the rest are unchecked, as are films of Sb, Bi and compounds.", "properties": {"work of adhesion": {"bar": "missed, with an error in a change of 0.73 J/m² where at most 0.45 was allowed, and 73% of signs right where 80% were needed", "least_change_taken_as_resolved": "0.8 J/m²"}}, "failed": {"a work of adhesion's change between two substrates": "an error in a change of 0.68 J/m², against a bar of 0.45 and 0.60 for predicting no change"}}, "caution": "Some of these results are doubtful; see the notes after them.", "work_of_adhesion_J_per_m2": 0.73, "work_to_part_J_per_m2": 0.73, "work_to_part_before_sides_relax_J_per_m2": 1.48, "work_to_part_by_PET_MAD_J_per_m2": 0.4, "given_back_as_sides_relax_J_per_m2": {"film": 0.03, "ceramic": 0.71}, "contact_angle_degrees": 131, "metal_surface_energy_J_per_m2": 2.1, "ceramic_surface_energy_mean_of_both_faces_J_per_m2": 1.08, "first_layer_above_highest_ceramic_atom_angstrom": 2.12, "first_layer_to_nearest_ceramic_atom": {"Pt–O": {"least_angstrom": 2.05, "mean_angstrom": 2.98, "film_atoms": 10, "film_atoms_near_the_least": 2, "near_means_within_angstrom": 0.35}, "Pt–Al": {"least_angstrom": 2.49, "mean_angstrom": 3.66, "film_atoms": 10, "film_atoms_near_the_least": 1, "near_means_within_angstrom": 0.35}, "Pt–P": {"least_angstrom": 3.26, "mean_angstrom": 3.82, "film_atoms": 10, "film_atoms_near_the_least": 2, "near_means_within_angstrom": 0.35}}, "in_the_top_angstrom_of_a_cell_of_the_bare_face": "5 O, for the reconstruction under the film", "area_angstrom2": 67.5, "film_principal_strains": [0.0174, -0.006], "angle_as_laid_between_film_shortest_in_plane_bond_and_face_shortest_repeat_degrees": 29.4, "k_mesh": [5, 2, 1], "electron_barrier_with_HSE06_edges_eV": 3.99, "ceramic_HSE06_gap_on_its_mesh_eV": 7.84, "barrier_range_over_the_middle_atoms_eV": 0.66, "barrier_definition": "The bulk's HSE06 conduction edge, lined up on the electrostatic potential at the slab's middle atoms, less the slab's r²SCAN+rVV10 Fermi level. The range is the span of those atoms' line-ups. That span is between single sites of a thin, relaxed slab, and isn't the mean's error. In 173 test designs the innermost atoms alone moved the mean by at most about 0.25 eV.", "crystals": ["AlPO₄ is indexed in P3221, with a = 4.892 Å, c = 10.889 Å, as DFT relaxed it. It started from the Crystallography Open Database's entry 9006404, which PET-MAD relaxed first."], "structure_relaxed_by_PET_MAD": {"cell_angstrom": [[-1.635, 4.611, 0.0], [-13.004, -4.611, 0.0], [0.0, 0.0, 28.761]], "elements": ["O", "O", "Al", "P", "O", "O", "O", "O", "Al", "P", "O", "O", "O", "O", "P", "Al", "O", "O", "O", "O", "Al", "P", "O", "O", "O", "O", "Al", "P", "O", "O", "O", "O", "P", "Al", "O", "O", "O", "O", "Al", "P", "O", "O", "O", "O", "Al", "P", "O", "O", "O", "O", "P", "Al", "O", "O", "Pt", "Pt", "Pt", "Pt", "Pt", "Pt", "Pt", "Pt", "Pt", "Pt", "Pt", "Pt", "Pt", "Pt", "Pt", "Pt", "Pt", "Pt", "Pt", "Pt", "Pt", "Pt", "Pt", "Pt", "Pt", "Pt", "Pt", "Pt", "Pt", "Pt", "Pt", "Pt", "Pt", "Pt", "Pt", "Pt", "Pt", "Pt", "Pt", "Pt"], "positions_angstrom": [[-1.717, 0.103, 5.5], [-8.666, -0.375, 5.698], [-10.153, 0.272, 6.578], [-2.865, 0.334, 6.524], [-6.642, 1.108, 6.206], [-12.234, -3.357, 6.301], [-3.799, -0.872, 6.6], [-11.198, -1.119, 6.672], [-0.454, 0.154, 6.848], [-7.737, 0.216, 6.794], [-3.781, 1.554, 6.367], [-9.745, -3.112, 6.532], [-1.946, 0.547, 7.758], [-8.841, 1.001, 7.563], [-11.101, -2.605, 7.008], [-5.375, 2.04, 6.966], [-7.082, -0.817, 7.722], [-1.296, 3.596, 7.93], [-11.295, -2.778, 8.524], [-5.792, 1.951, 8.684], [-7.218, -1.161, 9.461], [-1.533, 3.453, 9.464], [-3.398, -0.469, 9.555], [-10.554, -0.31, 9.564], [-2.412, 2.233, 9.752], [-8.168, -2.576, 9.836], [-11.553, -1.703, 9.888], [-5.867, 2.903, 9.888], [-0.629, 0.097, 9.94], [-8.136, 0.189, 10.12], [-13.193, -1.257, 10.162], [-5.646, -1.233, 10.128], [-9.579, 0.613, 10.328], [-2.252, 0.6, 10.26], [-5.368, 2.146, 11.127], [-11.104, -2.526, 11.377], [-9.885, 0.559, 11.858], [-2.618, 0.621, 11.978], [-5.629, 1.966, 12.84], [-11.348, -2.604, 12.89], [-1.799, 2.666, 13.19], [-7.304, -1.513, 12.052], [-12.11, -3.872, 13.264], [-6.652, 0.578, 13.323], [-8.336, -2.675, 12.95], [-2.635, 1.384, 13.301], [-12.097, -1.378, 13.397], [-5.033, -1.293, 13.297], [-9.945, -2.587, 13.557], [-4.098, 1.803, 13.625], [-6.514, -0.937, 13.245], [-13.677, -0.863, 14.016], [-2.119, 0.387, 14.34], [-7.34, -1.771, 14.31], [-4.195, 2.374, 16.476], [-2.055, 0.563, 16.384], [-6.77, 1.422, 16.496], [-4.674, -0.416, 16.5], [-9.428, 0.483, 16.512], [-7.297, -1.337, 16.48], [-11.985, -0.408, 16.409], [-9.899, -2.265, 16.488], [-14.534, -1.303, 16.337], [-12.447, -3.17, 16.431], [-3.063, -0.79, 18.744], [-2.576, 1.963, 18.703], [-5.681, -1.732, 18.766], [-5.186, 1.058, 18.77], [-8.3, -2.663, 18.781], [-7.794, 0.078, 18.734], [-10.911, -3.587, 18.756], [-10.432, -0.817, 18.767], [-13.508, -4.487, 18.706], [-13.022, -1.727, 18.74], [-3.622, 0.683, 20.994], [-1.505, -1.161, 20.994], [-6.223, -0.239, 20.994], [-4.106, -2.083, 20.994], [-8.824, -1.161, 20.994], [-6.706, -3.005, 20.994], [-11.425, -2.083, 20.994], [-9.307, -3.927, 20.994], [-14.025, -3.005, 20.994], [-11.908, -4.849, 20.994], [-4.167, 2.22, 23.26], [-2.05, 0.376, 23.26], [-6.768, 1.298, 23.26], [-4.65, -0.546, 23.26], [-9.369, 0.376, 23.26], [-7.251, -1.468, 23.26], [-11.97, -0.546, 23.26], [-9.852, -2.39, 23.26], [-14.57, -1.468, 23.26], [-12.452, -3.312, 23.26]]}, "structure_relaxed_by_DFT": {"cell_angstrom": [[-1.635, 4.611, 0.0], [-13.004, -4.611, 0.0], [0.0, 0.0, 28.761]], "elements": ["O", "O", "Al", "P", "O", "O", "O", "O", "Al", "P", "O", "O", "O", "O", "P", "Al", "O", "O", "O", "O", "Al", "P", "O", "O", "O", "O", "Al", "P", "O", "O", "O", "O", "P", "Al", "O", "O", "O", "O", "Al", "P", "O", "O", "O", "O", "Al", "P", "O", "O", "O", "O", "P", "Al", "O", "O", "Pt", "Pt", "Pt", "Pt", "Pt", "Pt", "Pt", "Pt", "Pt", "Pt", "Pt", "Pt", "Pt", "Pt", "Pt", "Pt", "Pt", "Pt", "Pt", "Pt", "Pt", "Pt", "Pt", "Pt", "Pt", "Pt", "Pt", "Pt", "Pt", "Pt", "Pt", "Pt", "Pt", "Pt", "Pt", "Pt", "Pt", "Pt", "Pt", "Pt"], "positions_angstrom": [[-1.717, 0.103, 5.5], [-8.666, -0.375, 5.698], [-10.153, 0.272, 6.578], [-2.865, 0.334, 6.524], [-6.642, 1.108, 6.206], [-12.234, -3.357, 6.301], [-3.799, -0.872, 6.6], [-11.198, -1.119, 6.672], [-0.454, 0.154, 6.848], [-7.737, 0.216, 6.794], [-3.781, 1.554, 6.367], [-9.745, -3.112, 6.532], [-1.946, 0.547, 7.758], [-8.841, 1.001, 7.563], [-11.101, -2.605, 7.008], [-5.375, 2.04, 6.966], [-7.082, -0.817, 7.722], [-1.296, 3.596, 7.93], [-11.295, -2.778, 8.524], [-5.792, 1.951, 8.684], [-7.218, -1.161, 9.461], [-1.533, 3.453, 9.464], [-3.398, -0.469, 9.555], [-10.554, -0.31, 9.564], [-2.412, 2.233, 9.752], [-8.168, -2.576, 9.836], [-11.553, -1.703, 9.888], [-5.867, 2.903, 9.888], [-0.629, 0.097, 9.94], [-8.136, 0.193, 10.104], [-13.192, -1.256, 10.156], [-5.646, -1.23, 10.119], [-9.578, 0.613, 10.331], [-2.255, 0.6, 10.261], [-5.366, 2.141, 11.119], [-11.102, -2.552, 11.352], [-9.875, 0.562, 11.86], [-2.662, 0.604, 11.956], [-5.633, 1.986, 12.836], [-11.354, -2.614, 12.868], [-1.806, 2.669, 13.087], [-7.324, -1.494, 12.015], [-12.1, -3.886, 13.25], [-6.665, 0.597, 13.278], [-8.335, -2.662, 12.946], [-2.641, 1.395, 13.266], [-12.12, -1.392, 13.344], [-5.046, -1.269, 13.239], [-9.949, -2.563, 13.529], [-4.096, 1.829, 13.611], [-6.525, -0.916, 13.2], [-13.702, -0.891, 13.99], [-2.099, 0.422, 14.302], [-7.34, -1.743, 14.27], [-4.191, 2.323, 16.452], [-2.073, 0.513, 16.354], [-6.773, 1.358, 16.483], [-4.672, -0.477, 16.483], [-9.396, 0.425, 16.464], [-7.277, -1.415, 16.438], [-11.968, -0.452, 16.395], [-9.884, -2.318, 16.455], [-14.535, -1.337, 16.295], [-12.458, -3.206, 16.42], [-3.057, -0.787, 18.692], [-2.559, 1.96, 18.641], [-5.685, -1.739, 18.719], [-5.18, 1.053, 18.721], [-8.289, -2.675, 18.716], [-7.794, 0.072, 18.691], [-10.896, -3.59, 18.704], [-10.42, -0.826, 18.707], [-13.482, -4.511, 18.663], [-13.004, -1.737, 18.678], [-3.618, 0.699, 20.921], [-1.5, -1.145, 20.921], [-6.218, -0.223, 20.921], [-4.101, -2.067, 20.921], [-8.819, -1.145, 20.921], [-6.701, -2.989, 20.921], [-11.42, -2.067, 20.921], [-9.302, -3.911, 20.921], [-14.021, -2.989, 20.921], [-11.903, -4.833, 20.921], [-4.163, 2.236, 23.188], [-2.045, 0.392, 23.188], [-6.763, 1.314, 23.188], [-4.646, -0.53, 23.188], [-9.364, 0.392, 23.188], [-7.246, -1.452, 23.188], [-11.965, -0.53, 23.188], [-9.847, -2.374, 23.188], [-14.565, -1.452, 23.188], [-12.448, -3.296, 23.188]]}, "notes_on_the_results": {"warnings": ["The face's reconstructions come from short searches, so the film or the bare face may prefer yet another."]}, "run_times": ["search of a film's placings with PET-MAD (94 atoms): 93 s on 16 vCPUs (AMD EPYC).", "r²SCAN+rVV10 relaxation of a slab, 5 runs (40 to 94 atoms): 94 to 550 s each on 16 vCPUs (AMD EPYC, Intel Xeon).", "r²SCAN+rVV10 single point of a bare slab, 2 runs (54 atoms): 31 to 39 s each on 16 vCPUs (Intel Xeon).", "r²SCAN+rVV10 single point of a bare film in the DFT code, 2 runs (40 atoms): 50 to 90 s each on 16 vCPUs (Intel Xeon).", "r²SCAN+rVV10 single point of a joined cell, 2 runs (94 atoms): 44 to 88 s each on 16 vCPUs (AMD EPYC, Intel Xeon).", "r²SCAN+rVV10 single point of a crystal (18 atoms): 8 s on 16 vCPUs (Intel Xeon).", "HSE06 single point of a crystal (18 atoms): 23 s on 16 vCPUs (Intel Xeon).", "search of a film's placings with PET-MAD (94 atoms): 160 s on 16 vCPUs (Intel Xeon).", "r²SCAN+rVV10 relaxation of a joined cell (94 atoms): 212 s on 16 vCPUs (AMD EPYC).", "r²SCAN+rVV10 relaxation of a bare slab, 3 runs (54 atoms): 50 to 463 s each on 16 vCPUs (AMD EPYC, Intel Xeon).", "r²SCAN+rVV10 relaxation of a bare film in the DFT code, 2 runs (40 atoms): 97 to 109 s each on 16 vCPUs (AMD EPYC)."]}